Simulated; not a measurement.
{"formula": "PbO", "space_group": "P2_12_12_1", "property": "effective masses", "method": {"name": "r²SCAN without spin–orbit coupling or phonons, as the bare bands' conductivity masses, averaged over each edge's carriers at 300 K", "program": "The DFT code and BoltzTraP2 26.3.1", "known_error": "Without spin–orbit coupling, masses in compounds of Tl, Pb, Bi, Po or At can be far off, and in our tests on two lead chalcogenides were about four times the measured ones or more."}, "notes": ["A carrier's mass is the harmonic mean over directions.", "The distance to the next band is the least at one k-point, among the states within 0.1 eV of the edge.", "Spin–orbit coupling on its heavy atoms can change the masses markedly.", "Coordinates of k are in the reciprocal axes of the conventional cell.", "The remaining notes are on the crystal's structure and ground state.", "The gap in r²SCAN is typically 20 to 30% too narrow, by our tests.", "With spin–orbit coupling a gap in r²SCAN is usually too narrow, so it needn't be nearer the real one than the gap without."], "caution": "The crystal's structure or ground state is in some doubt; see the notes after the results.", "structure": {"cell": {"a": 5.273, "b": 5.539, "c": 10.848}, "sites": [["Pb", "4a", 0.24, 0.0077, 0.0012], ["Pb", "4a", 0.2471, 0.4472, 0.7498], ["O", "4a", 0.1405, 0.9457, 0.2999], ["O", "4a", 0.1473, 0.3674, 0.551]], "relaxed_in": "r²SCAN", "starting_structure": "a calculated one from the Alexandria database"}, "values": {"electron_mass_mₑ": 0.63, "electron_masses_by_direction_mₑ": {"along c": 0.47, "along b": 0.63, "along a": 0.93}, "electron_density_of_states_mass_mₑ": 1.6, "effective_density_of_conduction_states_at_300_K_per_cm3": 5.1e+19, "conduction_bottom_at": "near k = (0.39, 0.4, 0)", "distance_to_the_next_conduction_band_eV": 0.0, "hole_mass_mₑ": 1.5, "hole_masses_by_direction_mₑ": {"along b": 1.1, "along c": 1.5, "along a": 2.2}, "hole_density_of_states_mass_mₑ": 2.4, "effective_density_of_valence_states_at_300_K_per_cm3": 9.1e+19, "valence_top_at": "near k = (0, 0.33, 0)", "distance_to_the_next_valence_band_eV": 0.06}, "ground_state": {"method": "r²SCAN", "program": "dft", "energy_above_hull_meV_per_atom": 75, "magnetic_order": "none"}, "notes_on_the_results": {"notes": ["The remaining notes are on the crystal's structure and ground state.", "The crystal lies 75 meV per atom above another structure of this formula, a measured one (COD 9012701) in space group P4/nmm."]}, "run_times": {"this_property": ["r²SCAN single point with band energies, 6 runs (16 atoms, 36 k-points): from 7 s (bands at 42 k-points) to 48 s (bands at 320 k-points) on 16 vCPUs, summing to 2.7 min.", "r²SCAN single point with band energies (16 atoms, 36 k-points, bands at 2 k-points): 13 s on 4 vCPUs (Intel Xeon).", "BoltzTraP2, band interpolation and Boltzmann transport (16 atoms, 8 bands, 691 irreducible k-points): 21 s on 4 vCPUs (AMD EPYC).", "Together these used 45 vCPU-minutes."]}}